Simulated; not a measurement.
{"formula": "CsMgI3", "space_group": "P6_3/mmc", "property": "Seebeck coefficient against doping and temperature", "of": {"carriers": "electrons"}, "method": {"name": "Boltzmann equation at a constant relaxation time, on HSE06's bands with spin–orbit coupling, as our own script fitted them to its levels and r²SCAN's", "program": "The DFT code and BoltzTraP2 26.3.1", "known_error": "In our only tests with gaps over 1 eV in r²SCAN, on three oxides and TiCoSb, whose gaps reach 2.2 eV, it fell short of all 14 measured coefficients, typically by a third."}, "notes": ["BoltzTraP2 interpolated the bands from 54 k-points that symmetry leaves distinct, and misses further points near the edges by about 4 meV.", "Each mass is that of one parabolic band with as many electrons and the same conductivity or Seebeck coefficient.", "The values without an axis are for grains of all orientations side by side.", "While one sign of carrier conducts, the coefficient depends on how the relaxation time changes with energy, and not on its length. The second set of values has scattering in proportion to the density of states, which in doped crystals missed measurements by more, nearly always falling short, and sometimes had the wrong sign.", "The highest power factor is sought among the dopings of 10¹⁷ to 10²¹ per cm³ that give the coefficient the carriers' own sign, and leave the Fermi level within 0.5 eV of the gap.", "Doping only moves the Fermi level in the static crystal's bands, which is crude at 10²¹ per cm³. Phonon drag and polarons are left out, and whether the crystal can be so doped or so heated isn't calculated.", "The remaining notes are on the crystal's structure and ground state.", "The gap of a halide in r²SCAN+rVV10 is typically 25 to 35% too narrow, by our tests."], "caution": "The crystal's structure or ground state is in some doubt; see the notes after the results.", "structure": {"cell": {"a": 8.164, "c": 6.942}, "sites": [["Cs", "2c", "1/3", "2/3", 0.25], ["Mg", "2a", 0, 0, 0], ["I", "6h", 0.8347, 0.6694, 0.25]], "relaxed_in": "r²SCAN+rVV10", "starting_structure": "a calculated one from the Materials Project"}, "values": {"net_doping_per_cm3": [1e+18, 1e+19, 1e+20, 1e+21], "seebeck_coefficient_microvolt_per_K": {"300 K": [-448, -256, -101, -26], "600 K": [-550, -353, -173, -55], "900 K": [-610, -413, -224, -82]}, "seebeck_coefficient_with_scattering_by_density_of_states_microvolt_per_K": {"300 K": [-387, -198, -57, 0], "600 K": [-483, -288, -113, -8], "900 K": [-540, -343, -157, -30]}, "seebeck_coefficient_by_axis_microvolt_per_K": {"a": {"300 K": [-456, -263, -106, -28], "600 K": [-558, -362, -179, -54], "900 K": [-617, -419, -229, -78]}, "c": {"300 K": [-438, -245, -90, -23], "600 K": [-536, -340, -161, -59], "900 K": [-598, -401, -214, -91]}}, "conductivity_over_relaxation_time_1e18_per_ohm_m_s": {"300 K": [0.059, 0.58, 5.1, 32], "600 K": [0.051, 0.51, 4.7, 32], "900 K": [0.045, 0.45, 4.2, 30]}, "conductivity_over_relaxation_time_by_axis_1e18_per_ohm_m_s": {"a": {"300 K": [0.052, 0.52, 4.9, 35], "600 K": [0.048, 0.48, 4.6, 33], "900 K": [0.044, 0.44, 4.2, 31]}, "c": {"300 K": [0.073, 0.7, 5.6, 27], "600 K": [0.057, 0.56, 4.9, 28], "900 K": [0.047, 0.47, 4.3, 28]}}, "fermi_level_above_the_conduction_band_bottom_eV": {"300 K": [-0.07, 0.0, 0.1, 0.36], "600 K": [-0.2, -0.08, 0.07, 0.35], "900 K": [-0.36, -0.18, 0.02, 0.33]}, "conductivity_mass_in_electron_masses": {"300 K": [0.48, 0.49, 0.55, 0.87], "600 K": [0.55, 0.56, 0.6, 0.89], "900 K": [0.63, 0.63, 0.66, 0.94]}, "seebeck_mass_in_electron_masses": {"300 K": [0.7, 0.71, 0.78, 0.88], "600 K": [0.77, 0.78, 0.81, 0.93], "900 K": [0.82, 0.83, 0.85, 0.95]}, "highest_power_factor_over_relaxation_time_1e10_W_per_m_K2_s": {"300 K": 5.3, "600 K": 15, "900 K": 25}, "doping_at_that_power_factor_per_cm3": {"300 K": 6e+19, "600 K": 2e+20, "900 K": 3e+20}, "seebeck_coefficient_at_that_power_factor_microvolt_per_K": {"300 K": -127, "600 K": -138, "900 K": -148}, "gap_of_these_bands_eV": 3.93}, "ground_state": {"method": "r²SCAN+rVV10", "program": "dft", "energy_above_hull_meV_per_atom": 0, "magnetic_order": "none"}, "notes_on_the_results": {"notes": ["The bands are r²SCAN's, corrected by a fit to HSE06's own levels at 34 k-points. Near the edges the fit misses a point that is left out of it by about 3 meV, on average.", "The bands have a gap of 3.93 eV, against a gap of 3.59 eV in r²SCAN with spin–orbit coupling.", "Within 0.3 eV of their bottom, the conduction bands have minima at a point near k = (0, 0, 0.28) (2 valleys). Here k is in the reciprocal axes of the conventional cell. Valleys with a barrier of under 15 meV between them count as one.", "The remaining notes are on the crystal's structure and ground state.", "Learned potentials relaxed some other structures of this formula and put them higher, and DFT didn't calculate them, so one may still be lower."]}, "run_times": {"this_property": ["r²SCAN single point, 2 runs (10 atoms): 9 s (150 k-points) and 10 s (36 k-points) on 4 vCPUs (AMD EPYC).", "r²SCAN single point with band energies, 2 runs (10 atoms, 36 k-points): 10 s (bands at 15 k-points) and 21 s (bands at 41 k-points) on 4 vCPUs (AMD EPYC).", "r²SCAN+SOC single point with band energies, 5 runs (10 atoms, 36 k-points): from 10 s (bands at 4 k-points) to 29 s (bands at 48 k-points) on 16 vCPUs (AMD EPYC), summing to 80 s.", "Gaussian-process model of a hybrid's correction to the bands, 3 runs: 1 to 2 s each on 4 vCPUs (AMD EPYC), summing to 4 s.", "HSE06+SOC single point with band energies, 2 runs (10 atoms, 12 k-points, light settings): 2.1 min (bands at 12 k-points) and 2.8 min (bands at 18 k-points) on 32 vCPUs (AMD EPYC).", "BoltzTraP2, band interpolation and Boltzmann transport (10 atoms, 13 bands, 54 irreducible k-points): 5 s on 4 vCPUs (AMD EPYC).", "BoltzTraP2, band interpolation and search for valleys (10 atoms, 13 bands, 54 irreducible k-points): 3 s on 4 vCPUs (AMD EPYC).", "Together these used 3.0 vCPU-hours."]}}